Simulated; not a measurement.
{"formula": "InGaAl2O6", "space_group": "C2/c", "property": "electric field gradients and quadrupole couplings", "method": {"name": "r²SCAN", "program": "dft", "known_error": "In our tests on 74 crystals, 83 quadrupole couplings of various elements lay typically 10% from the measured ones, and within 25% four times in five, though small ones can be far off."}, "notes": ["The gradients are for atoms at rest. Vzz is the tensor's principal value of largest size. A coupling is the size of eQVzz/h, for the isotope's tabulated quadrupole moment Q (Stone, IAEA, INDC(NDS)-0833, 2021). A site's number counts its element's sites in the structure's order.", "Spin–orbit coupling is left out, which can move the gradients at and beside In. In our tests it moved some heavy elements' by next to nothing, and Bi's in Bi₂Se₃ by over half.", "The remaining notes are on the crystal's structure and ground state.", "The gap of an oxide of Zn, Cd, In or tetravalent Sn in r²SCAN is often half the real one."], "caution": "Some of these results are doubtful; see the notes after them.", "values": {"sites": {"In": {"Vzz_1e21_V_per_m2": 11.6, "asymmetry": 0.59, "isotope": "115In", "quadrupole_coupling_size_MHz": 216, "highest_NQR_line_MHz": 34.9}, "Ga": {"Vzz_1e21_V_per_m2": -10.4, "asymmetry": 0.04, "isotope": "69Ga", "quadrupole_coupling_size_MHz": 43.0, "highest_NQR_line_MHz": 21.5}, "Al": {"Vzz_1e21_V_per_m2": -1.74, "asymmetry": 0.64, "Vzz_axis": "at 38° to its shortest bond (to O)", "isotope": "27Al", "quadrupole_coupling_size_MHz": 6.15, "highest_NQR_line_MHz": 1.73}, "O1": {"Vzz_1e21_V_per_m2": -8.43, "asymmetry": 0.68, "isotope": "17O", "quadrupole_coupling_size_MHz": 5.22, "highest_NQR_line_MHz": 1.45}, "O2": {"Vzz_1e21_V_per_m2": -2.4, "asymmetry": 0.91, "isotope": "17O", "quadrupole_coupling_size_MHz": 1.49, "highest_NQR_line_MHz": 0.398}, "O3": {"Vzz_1e21_V_per_m2": -1.74, "asymmetry": 0.86, "isotope": "17O", "quadrupole_coupling_size_MHz": 1.08, "highest_NQR_line_MHz": 0.291}}}, "structure": {"cell": {"a": 8.796, "b": 10.137, "c": 5.746, "beta": 115.26}, "sites": [["In", "4e", 0, 0.1039, 0.25], ["Ga", "4e", 0, 0.8022, 0.25], ["Al", "8f", 0.1332, 0.4234, 0.1808], ["O", "8f", 0.109, 0.252, 0.0839], ["O", "8f", 0.1161, 0.4431, 0.4733], ["O", "8f", 0.1305, 0.073, 0.6706]], "relaxed_in": "r²SCAN", "starting_structure": "a calculated one from the Alexandria database"}, "ground_state": {"method": "r²SCAN", "program": "dft", "energy_above_hull_meV_per_atom": 104, "magnetic_order": "none"}, "notes_on_the_results": {"notes": ["By Löwdin's projections, Al's p orbital along the axis of Vzz holds 0.40 electrons, and the two across it 0.40 each on average. These counts move charge from anions to cations, so they compare only between sites with like neighbours, and to about 0.03 electron. In our tests an imbalance of under 0.2 electron followed the gradient poorly.", "Where the asymmetry is near 1, Vzz's sign and axis say little."]}, "run_times": {"this_property": ["r²SCAN single point with electric field gradients (20 atoms, 175 k-points): 7 s on 16 vCPUs (AMD EPYC).", "r²SCAN single point (20 atoms, 175 k-points): 11 s on 16 vCPUs (AMD EPYC).", "Together these used 4.8 vCPU-minutes."]}}